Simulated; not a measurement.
{"formula": "YbZn2P2", "space_group": "P-3m1", "property": "shifts of the vibrations at Γ with pressure", "method": {"name": "harmonic modes at Γ, from force constants by perturbation theory in r²SCAN, in cells with 2% less and more volume, with the shape and atoms relaxed", "program": "The DFT code, with our own scripts for the modes and their slopes", "known_error": "In our only test on a metal, Sb, the slope was nearly twice the measured one, while in 14 insulators without moments, half of 62 measured slopes, all under 10 cm⁻¹ per GPa, were met within 0.4."}, "notes": ["A Grüneisen parameter is −d ln ν/d ln V, and a slope is that times the frequency over the bulk modulus, both at zero pressure and 0 K.", "In our tests, two codes' Grüneisen parameters differed by up to 0.15 for lines above 170 cm⁻¹, and mostly by up to 0.4 for those from 90 to 150, and none under 90 was compared. For a line near 90 cm⁻¹ that pressure softens fast, they were −5.9 and −4.4.", "In our tests on 20 non-magnetic metals in r²SCAN, 1.5 times the k-points along each axis changed the highest line's Grüneisen parameter by 3% or less in 18, and by 10 and 14% in the other two.", "The k-points can move a metal's low modes far: in our tests a denser mesh raised one by half in one metal, and made a large imaginary one real in another.", "The values leave out spin–orbit coupling.", "The remaining notes are on the crystal's structure and ground state.", "r²SCAN binds trivalent Yb too weakly, by about 0.6 eV for each Yb atom beyond its usual error, and divalent YbCl₂ by 0.4, in our tests against measurement."], "caution": "Some of these results are doubtful; see the notes after them.", "structure": {"cell": {"a": 4.01, "c": 6.617}, "sites": [["Yb", "1a", 0, 0, 0], ["Zn", "2d", "1/3", "2/3", 0.363], ["P", "2d", "1/3", "2/3", 0.7422]], "relaxed_in": "r²SCAN", "starting_structure": "a measured one from the Crystallography Open Database"}, "values": {"highest_mode_slope_cm-1_per_GPa": 4.5, "highest_mode_gruneisen_parameter": 1.17, "least_gruneisen_parameter_of_modes_from_50_cm-1": 1.0, "modes": [{"frequency_cm-1": 97, "symmetry": "Eg", "allowed_in": "Raman", "gruneisen_parameter": 1.0, "slope_cm-1_per_GPa": 1.3, "kinetic_energy_and_motion": "Zn 80%, P 20%"}, {"frequency_cm-1": 103, "symmetry": "Eu", "allowed_in": "infrared", "gruneisen_parameter": 2.3, "slope_cm-1_per_GPa": 3.0, "kinetic_energy_and_motion": "Yb 51%, Zn 42%"}, {"frequency_cm-1": 136, "symmetry": "A1g", "allowed_in": "Raman", "gruneisen_parameter": 1.5, "slope_cm-1_per_GPa": 2.5, "kinetic_energy_and_motion": "Zn 99%"}, {"frequency_cm-1": 138, "symmetry": "A2u", "allowed_in": "infrared", "gruneisen_parameter": 1.6, "slope_cm-1_per_GPa": 2.9, "kinetic_energy_and_motion": "Yb 52%, Zn 38%"}, {"frequency_cm-1": 207, "symmetry": "A2u", "allowed_in": "infrared", "gruneisen_parameter": 1.91, "slope_cm-1_per_GPa": 5.0, "kinetic_energy_and_motion": "P 73%, Zn 27%; stretches Zn–P"}, {"frequency_cm-1": 267, "symmetry": "Eu", "allowed_in": "infrared", "gruneisen_parameter": 1.79, "slope_cm-1_per_GPa": 6.1, "kinetic_energy_and_motion": "P 77%, Zn 22%; stretches Zn–P"}, {"frequency_cm-1": 287, "symmetry": "Eg", "allowed_in": "Raman", "gruneisen_parameter": 1.71, "slope_cm-1_per_GPa": 6.2, "kinetic_energy_and_motion": "P 80%, Zn 20%; stretches Zn–P"}, {"frequency_cm-1": 302, "symmetry": "A1g", "allowed_in": "Raman", "gruneisen_parameter": 1.17, "slope_cm-1_per_GPa": 4.5, "kinetic_energy_and_motion": "P 99%; stretches Zn–P"}], "bulk_modulus_GPa": 78, "percent_change_of_axes_for_1_percent_of_volume": {"a": 0.3, "c": 0.4}}, "ground_state": {"method": "r²SCAN", "program": "dft", "energy_above_hull_meV_per_atom": 0, "magnetic_order": "none"}, "notes_on_the_results": {"notes": ["If it's really a metal, free electrons largely hide the infrared lines.", "A separate calculation of its harmonic spectrum, by frozen waves, found no imaginary mode at its own wavevectors.", "The remaining notes are on the crystal's structure and ground state.", "r²SCAN puts ytterbium's filled 4f states too high, which often closes a gap. In that functional the crystal's electrons nearly fill whole bands, so the real one may well be a semiconductor.", "Spin–orbit coupling takes the ground state's density of states at the Fermi level from 0.15 to 1.23 per eV per atom. So large a change may come from a sharp peak, and is then unreliable."]}, "run_times": {"this_property": ["r²SCAN relaxation in a fixed cell, 5 runs (5 atoms, 1,176 k-points): from 8 s (2 steps) to 17 s (3 steps) on 16 vCPUs (Intel Xeon), summing to 63 s.", "r²SCAN DFPT Γ-point phonons with their ground state, 3 runs (5 atoms, 1,176 k-points): 95 s to 2.9 min each on 16 vCPUs, summing to 6.6 min.", "Together these used 2.0 vCPU-hours."]}}